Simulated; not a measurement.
{"material": "amorphous Ga₂₇Si₁₉Sb₈Te₄₆", "nominal_atomic_percent": {"Ga": 27.0, "Sb": 8.0, "Si": 19.0, "Te": 46.0}, "how_its_cells_were_made": "A learned potential (a NEP) cooled 6 melts of about 100 atoms (starting temperature 1200 K) at 0.7 K/ps, under 0.3 GPa, and another, PET-MAD, annealed them. VASP, in r²SCAN+rVV10 without spin, then relaxed each glass's atoms and volume at 0 K. The melts were cooled under a load, which was chosen to bring six trial glasses near their measured densities. So fast a quench leaves more disorder than a real glass has, and the composition may really crystallise or unmix.", "cells": 6, "density": {"method": "The volume that VASP's r²SCAN+rVV10 gave after the learned potential's quench.", "known_error": "It was about 4% under the measured density in 32 chalcogenide glasses and films.", "g_per_cm3": 5.01}, "thermal_conductivity": {"method": "Calculated by the harmonic theory of Allen and Feldman, in r²SCAN+rVV10 without spin, by our plane-wave PAW DFT code. That relaxed each cell's atoms again at its volume, to 0.003 eV/Å, and found its force constants by perturbation theory, at 420 eV and Γ. They were interpolated to 4×4×4 wavevectors, with the long-ranged forces of the Born charges. Those forces are left out in cells 4, 5 and 6, where the filled and empty levels at that k-point, which may be a defect's, lie within 0.5 eV, and the levels there are smeared by 0.05 eV. A mode's diffusivity sums its couplings to the others by the heat flux, and we gave that sum's delta function a Gaussian's standard deviation of 0.39 to 0.42 meV, which is four spacings of the lower half of the modes. The modes have Bose–Einstein statistics, and the structure is frozen at every temperature. Anharmonicity, the long free paths of sound waves, any electrons' heat and a film's interfaces are left out.", "known_error": "It usually reads low, and it failed its check on changes. For about 35 chalcogenide glasses and films at room temperature, it gave a median of about 0.75 of the measured value, and 0.6 to 1.15 for eight in ten. Most bulk selenides read about 0.7, as did Ge₂Sb₂Te₅, the best-measured film, while one laboratory's films and two Te-rich glasses mostly read high. It followed the changes among bulk Ge–Ga–Se glasses, but among like tellurides it did worse than assuming none. Other temperatures are unchecked, and many such glasses soften or crystallise below 600 K.", "numerical_tests": "In tests on about ten chalcogenide cells, another k-point moved the value at 300 K by up to 4%, and the recommended 500 eV by about 1% at most. Leaving out the Born charges' forces lowered it by 2 to 6%. VASP's force constants, with our own sum, gave 7% more in one cell. Twice the atoms moved GeSe₂'s by −1 ± 3%.", "at_300_k_w_per_m_k": 0.157, "its_standard_error_over_the_cells": 0.003, "by_cell_at_300_k_w_per_m_k": {"1": 0.158, "2": 0.147, "3": 0.169, "4": 0.158, "5": 0.162, "6": 0.152}, "thermal_diffusivity_at_300_k_mm2_per_s": 0.124, "by_temperature_w_per_m_k": {"100 K": 0.145, "150 K": 0.152, "200 K": 0.155, "250 K": 0.157, "300 K": 0.157, "400 K": 0.158, "500 K": 0.159, "600 K": 0.159}}, "minimum_thermal_conductivity": {"method": "Cahill and Pohl's formula, for comparison, with the speeds of sound from Voigt's averages of VASP's r²SCAN+rVV10 elastic constants. For those a learned potential proposed how the ions follow a strain.", "known_error": "It reads high. For about 35 chalcogenides, the value at 300 K was a median 1.3 times the measured one, and 1.1 to 2.1 for eight in ten. Such cells' Young's moduli average about 14% under the measured ones, so the speeds are probably a little low.", "longitudinal_and_transverse_speeds_km_per_s": [2.93, 1.68], "at_300_k_w_per_m_k": 0.35, "at_high_temperature_w_per_m_k": 0.36}, "thermodynamics": {"method": "Our harmonic sums over the same r²SCAN+rVV10 modes of our DFT code, at constant volume.", "known_error": "They weren't checked against measurements. They leave out anharmonicity, expansion, the glass transition and the configurational entropy.", "heat_capacity_j_per_g_k": {"100 K": 0.185, "150 K": 0.219, "200 K": 0.237, "250 K": 0.247, "300 K": 0.253, "400 K": 0.26, "500 K": 0.263, "600 K": 0.265}, "vibrational_entropy_at_300_k_j_per_k_and_mole_of_atoms": 40.1, "zero_point_energy_mev_per_atom": 28.4}, "vibrations": {"method": "Our sums over the same harmonic r²SCAN+rVV10 modes and Allen–Feldman diffusivities of our DFT code, with the cells pooled. A participation ratio is 1 where all atoms share a mode's energy equally.", "known_error": "They weren't checked against measurements. In four cells of various glasses, VASP's wavenumbers agreed within about 5 cm⁻¹ (root mean square). So small a cell describes the lowest band poorly, and overstates a localised mode's participation ratio.", "columns": ["per cent of the modes", "their mean diffusivity in mm²/s", "per cent of the conductivity at 300 K", "their mean participation ratio at Γ", "per cent of the infrared intensity at Γ, by the Born charges of cells 1, 2 and 3"], "by_wavenumber_per_cm": {"0 to 50": [13.4, 0.362, 41.5, 0.36, 3.1], "50 to 100": [30.0, 0.176, 44.9, 0.41, 11.5], "100 to 150": [15.6, 0.056, 7.3, 0.23, 15.3], "150 to 200": [15.1, 0.035, 4.3, 0.15, 31.8], "200 to 250": [9.5, 0.019, 1.4, 0.09, 19.8], "250 to 300": [2.6, 0.005, 0.1, 0.05, 3.3], "300 to 350": [5.0, 0.008, 0.3, 0.04, 6.4], "350 to 400": [5.0, 0.01, 0.3, 0.04, 6.4], "400 to 450": [2.1, 0.002, 0.0, 0.04, 1.4], "450 to 500": [1.5, 0.003, 0.0, 0.04, 0.8], "500 to 550": [0.2, 0.0, 0.0, 0.03, 0.2]}}, "dielectric_response": {"method": "Perturbation theory in r²SCAN+rVV10 by our DFT code, on one shifted k-point, with the ions' part from the harmonic modes at Γ. One soft mode can dominate that part in a cell, so these are medians over cells 1, 2 and 3.", "known_error": "These weren't checked against measurements, and defect levels in a quenched cell's gap can inflate them. In 99 chalcogenide cells the electronic constant was a median 6% above that of a method in VASP, and the static one 9%. In cells 1, 2 and 3, the program warned that the k-points may be too few for this response.", "electronic_dielectric_constant": 13.3, "static_dielectric_constant": 19.9, "mean_born_charges_e": {"Ga": 2.21, "Sb": 1.07, "Si": 0.54, "Te": -1.71}}, "run_times": ["r²SCAN+rVV10 relaxation, perturbation theory with a field and Allen–Feldman sums in our DFT code, 3 runs (98 to 102 atoms): 2,682 to 3,328 s each on 16 vCPUs (AMD EPYC).", "r²SCAN+rVV10 relaxation, perturbation theory and Allen–Feldman sums in our DFT code, 3 runs (98 to 102 atoms): 2,430 to 3,323 s each on 16 vCPUs (AMD EPYC)."]}